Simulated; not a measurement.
{"material": "amorphous Hf₀.₆Zr₀.₄O₂ on monolayer MoS₂", "family": "amorphous insulators on monolayer channels", "design": {"channel": "MoS2", "host": "Hf", "guest": "Zr", "share": 0.4, "nitrogen": 0}, "what": "one periodic stack of amorphous Hf₀.₆Zr₀.₄O₂ and monolayer MoS₂, with two interfaces", "formula": "Hf21Mo12Zr14H8O74S24", "method": "A stack is periodic, with one perfect trigonal prismatic sheet of 12 formula units between the two faces of a film of the insulator. The film was melted and quenched alone by the learned potential PET-MAD, with every mass set to 25 u, and four hydrogens on each face, which extra anions balance (two H₂O in an oxide). Restraints kept it within 21 Å, the anions apart, and each hydrogen on an anion near its face. That potential, with D3's dispersion, laid the sheet on the film and set the stack's height. Then r²SCAN+rVV10 relaxed its atoms for up to about eight steps at Γ, and r²SCAN at one other k-point lined up the sheet and the film's middle by the potentials at their atoms. The insulator's edges are medians over 6 cells of the glass alone, which PET-MAD quenched and r²SCAN relaxed. They are from PBE0 with 1/ε∞ of exact exchange, in one snapshot of PET-MAD's zero-point and 300 K vibrations. The sheet is cut from the 2H crystal, as r²SCAN+rVV10 relaxes that. Its edges are the free sheet's in HSE06, each moved as spin–orbit coupling moves r²SCAN's. The code is our DFT code, but for the crystal, the spin–orbit shifts and the glass's ε∞, which are VASP's.", "check_against_measurements": {"summary": "This method failed its check, against 20 barriers for holes by photoemission on MoS₂ and WS₂ of one or more layers. A change of insulator was 1.31 eV off (root mean square), where 0.5 was allowed and predicting no change gives 1.28. The values were 1.0 eV off, and the worst, one each of TiO₂ and ZnO, 2.5 eV. Three changes of channel on silica were 0.95 eV off, against 0.57. Six conduction edges by internal photoemission were from 0.4 eV too low to 1.4 eV too high. These figures are from before hydrogen was tethered to the anions in the melt. The channel's gap, which the barrier for electrons subtracts, is unchecked, as are the density, the permittivity and the bonds.", "properties": {}}, "caveats": ["The barriers rest on the dipoles of the film's faces, which the potential and the assumed amount of hydrogen set, and the standard errors leave that out. The potential feels no long-range field, and nothing keeps a film unpolarised. So a stack's barriers are for the film's middle, between faces whose own can differ by 2 eV. An insulator that is grown on a sheet may meet it quite differently, and its screening of the sheet's gap isn't included.", "A stack has a gap if r²SCAN gives it over 0.3 eV at its one k-point. The others are averaged in, and the mean is unsound if they are the majority.", "By our own rule, a cell is partly crystallised if its cations' strongest Bragg peak is over half a perfect crystal's. Glassy ones have 0.15 to 0.4 of it, and some lie between.", "The hybrid's gaps of these glasses can miss those of real films by about 2 eV either way. Silica's is 9.9 eV against a measured 8.9 (Afanas'ev and Stesmans, 2000).", "The quick quench leaves defects in some films, such as molecules of water, or silicon with under four anions."], "against_photoemission": "This very pair wasn't compared. In the check's Hf₀.₆₄Al₀.₃₆O₁.₈₂ on multilayer MoS₂, the barrier for holes is 0.34 eV below one group's measured value. In the check's HfO₂ on multilayer MoS₂, the barrier for holes is 0.19 eV above the median of 2 series of measurements (whose values span 0.2 eV). This design may miss by another amount.", "this_stack": {"electron_barrier_ev": 1.499, "hole_barrier_ev": 2.21, "r2scan_gap_at_one_k_point_ev": 2.107}, "mean_of_all_stacks": {"electron_barrier_ev": 2.072, "hole_barrier_ev": 1.637, "percent_with_a_gap": 100.0}, "partly_crystallised": false, "strongest_bragg_peak_of_the_cations": 0.299, "closest_pair_across_without_hydrogen": {"atoms": "S–O", "angstrom": 2.85}, "hydrogens_on_no_anion": 0, "oxygens_with_two_or_more_hydrogens": 1, "quench_ps": 13.8, "structure_from_learned_potential": {"lattice_angstrom": [[11.0, 0.0, 0.0], [-5.5, 9.526, 0.0], [0.0, 0.0, 23.639]], "sites_fractional": [["Mo", 0.1889, 0.6993, 0.0618], ["S", 0.8562, 0.3671, 0.9965], ["S", 0.8565, 0.3667, 0.1283], ["Mo", 0.3557, 0.0336, 0.0626], ["S", 0.0219, 0.6995, 0.9966], ["S", 0.0233, 0.7004, 0.1279], ["Mo", 0.1901, 0.2013, 0.0629], ["S", 0.8565, 0.8674, 0.9968], ["S", 0.8569, 0.8681, 0.1282], ["Mo", 0.3564, 0.533, 0.0627], ["S", 0.0247, 0.2024, 0.9959], ["S", 0.0225, 0.201, 0.1279], ["Mo", 0.523, 0.8663, 0.062], ["S", 0.1898, 0.5327, 0.9964], ["S", 0.1887, 0.5335, 0.1279], ["Mo", 0.5239, 0.3683, 0.0634], ["S", 0.19, 0.036, 0.9974], ["S", 0.1894, 0.034, 0.1284], ["Mo", 0.6903, 0.7, 0.0625], ["S", 0.3585, 0.3672, 0.9977], ["S", 0.3567, 0.3675, 0.129], ["Mo", 0.8581, 0.0343, 0.0616], ["S", 0.5231, 0.6994, 0.9967], ["S", 0.5235, 0.7012, 0.1283], ["Mo", 0.6906, 0.2008, 0.0625], ["S", 0.356, 0.8669, 0.9965], ["S", 0.3557, 0.866, 0.1274], ["Mo", 0.8562, 0.533, 0.0626], ["S", 0.5232, 0.2022, 0.9982], ["S", 0.5233, 0.2005, 0.1282], ["Mo", 0.0231, 0.8672, 0.0623], ["S", 0.6899, 0.5331, 0.997], ["S", 0.6911, 0.5346, 0.1287], ["Mo", 0.0226, 0.367, 0.0621], ["S", 0.6897, 0.0338, 0.9964], ["S", 0.6925, 0.0332, 0.1267], ["O", 0.9616, 0.4826, 0.4089], ["Hf", 0.5394, 0.2202, 0.6254], ["O", 0.841, 0.0034, 0.3993], ["Zr", 0.5187, 0.2453, 0.4584], ["O", 0.3506, 0.1437, 0.4118], ["O", 0.2276, 0.4804, 0.7838], ["O", 0.706, 0.4195, 0.6187], ["O", 0.0279, 0.7143, 0.8008], ["O", 0.6103, 0.6698, 0.6313], ["Zr", 0.7716, 0.8474, 0.4536], ["O", 0.7955, 0.0396, 0.6529], ["O", 0.0307, 0.7822, 0.5664], ["O", 0.5963, 0.0892, 0.4394], ["O", 0.9496, 0.6146, 0.6496], ["O", 0.2776, 0.2804, 0.7655], ["O", 0.2661, 0.7113, 0.8329], ["O", 0.6999, 0.3771, 0.4199], ["O", 0.4222, 0.0448, 0.6872], ["Zr", 0.3081, 0.1052, 0.3233], ["O", 0.0532, 0.4294, 0.7046], ["Hf", 0.9405, 0.1902, 0.546], ["O", 0.8988, 0.2646, 0.4762], ["Zr", 0.8706, 0.5998, 0.4408], ["Hf", 0.1061, 0.4246, 0.4451], ["Hf", 0.8844, 0.4058, 0.6616], ["O", 0.2971, 0.926, 0.5834], ["Hf", 0.2848, 0.8379, 0.6607], ["O", 0.9327, 0.8178, 0.4327], ["Zr", 0.4038, 0.4407, 0.8189], ["Zr", 0.4578, 0.8972, 0.4039], ["O", 0.7059, 0.8953, 0.7377], ["Hf", 0.9566, 0.723, 0.7234], ["Zr", 0.9918, 0.1112, 0.3402], ["O", 0.3038, 0.5026, 0.4156], ["Hf", 0.6622, 0.3811, 0.7577], ["O", 0.7735, 0.7609, 0.537], ["O", 0.1871, 0.0401, 0.5065], ["O", 0.7543, 0.0068, 0.5243], ["O", 0.5511, 0.0374, 0.2241], ["O", 0.4104, 0.5451, 0.5396], ["Hf", 0.744, 0.875, 0.5953], ["O", 0.1353, 0.2874, 0.5069], ["Zr", 0.6158, 0.0182, 0.7023], ["O", 0.9788, 0.0351, 0.5776], ["O", 0.4831, 0.9282, 0.7776], ["O", 0.7074, 0.2545, 0.8154], ["O", 0.4967, 0.2549, 0.3069], ["O", 0.3732, 0.8613, 0.4885], ["Zr", 0.5526, 0.9942, 0.534], ["Hf", 0.07, 0.5442, 0.7891], ["O", 0.1023, 0.0119, 0.3623], ["O", 0.9998, 0.1929, 0.7552], ["O", 0.2945, 0.9111, 0.3762], ["O", 0.2599, 0.0176, 0.79], ["O", 0.1457, 0.5517, 0.5076], ["O", 0.5422, 0.8834, 0.3331], ["O", 0.4916, 0.2956, 0.705], ["O", 0.7014, 0.2428, 0.6984], ["O", 0.4527, 0.374, 0.489], ["O", 0.246, 0.6752, 0.6071], ["Hf", 0.2905, 0.1191, 0.7194], ["Zr", 0.0798, 0.2594, 0.8368], ["Hf", 0.9254, 0.016, 0.7099], ["O", 0.1304, 0.1364, 0.6784], ["O", 0.507, 0.0727, 0.8783], ["O", 0.5217, 0.6494, 0.7957], ["O", 0.8639, 0.0478, 0.2756], ["O", 0.5555, 0.7843, 0.4464], ["O", 0.9566, 0.8909, 0.7632], ["Hf", 0.3324, 0.9232, 0.8411], ["O", 0.4022, 0.5663, 0.7009], ["O", 0.8804, 0.4879, 0.7472], ["O", 0.5556, 0.3947, 0.8211], ["Zr", 0.4784, 0.5725, 0.4575], ["O", 0.2012, 0.6987, 0.7259], ["Hf", 0.1538, 0.9397, 0.432], ["O", 0.5411, 0.1829, 0.5362], ["Zr", 0.1885, 0.3586, 0.705], ["O", 0.144, 0.9052, 0.6787], ["O", 0.8475, 0.7522, 0.8823], ["O", 0.5951, 0.0691, 0.615], ["Hf", 0.8081, 0.2721, 0.4022], ["O", 0.0055, 0.284, 0.3743], ["O", 0.1807, 0.8982, 0.8914], ["Hf", 0.6312, 0.6929, 0.717], ["O", 0.2653, 0.3632, 0.8781], ["O", 0.4621, 0.8145, 0.6798], ["Hf", 0.4019, 0.6302, 0.6162], ["O", 0.3386, 0.1954, 0.6027], ["Zr", 0.3842, 0.7149, 0.7656], ["O", 0.0945, 0.7395, 0.4566], ["O", 0.8336, 0.5431, 0.5179], ["O", 0.2556, 0.4039, 0.6209], ["O", 0.7334, 0.5951, 0.7362], ["O", 0.7265, 0.1986, 0.327], ["Hf", 0.1383, 0.9885, 0.5876], ["O", 0.6779, 0.6281, 0.4317], ["Hf", 0.3054, 0.3288, 0.5512], ["O", 0.8569, 0.8168, 0.6597], ["O", 0.5392, 0.8213, 0.5745], ["O", 0.0195, 0.068, 0.8615], ["Hf", 0.023, 0.8888, 0.8471], ["O", 0.9808, 0.3746, 0.8411], ["Hf", 0.1863, 0.7388, 0.531], ["Hf", 0.8253, 0.6335, 0.5877], ["O", 0.2887, 0.9792, 0.2589], ["O", 0.2009, 0.2107, 0.2954], ["Zr", 0.6739, 0.0313, 0.2821], ["O", 0.9249, 0.3125, 0.6001], ["H", 0.2428, 0.2882, 0.2695], ["H", 0.5934, 0.2783, 0.3049], ["H", 0.4565, 0.0213, 0.2321], ["H", 0.2428, 0.8791, 0.2628], ["H", 0.6356, 0.1865, 0.8434], ["H", 0.8115, 0.6541, 0.8888], ["H", 0.8062, 0.2909, 0.8289], ["H", 0.5014, 0.1182, 0.9124]]}, "structure_after_r2scan": {"lattice_angstrom": [[11.0, 0.0, 0.0], [-5.5, 9.526, 0.0], [0.0, 0.0, 23.639]], "sites_fractional": [["Mo", 0.2183, 0.7317, 0.0594], ["S", 0.8856, 0.3998, 0.9944], ["S", 0.8867, 0.3987, 0.1267], ["Mo", 0.3856, 0.066, 0.0601], ["S", 0.05, 0.7303, 0.9944], ["S", 0.0538, 0.7337, 0.1264], ["Mo", 0.2203, 0.234, 0.0599], ["S", 0.8872, 0.8998, 0.9938], ["S", 0.8875, 0.9008, 0.1259], ["Mo", 0.3868, 0.567, 0.0601], ["S", 0.0535, 0.2339, 0.9932], ["S", 0.0529, 0.2329, 0.1257], ["Mo", 0.5532, 0.8998, 0.0596], ["S", 0.2198, 0.5656, 0.9934], ["S", 0.2193, 0.5662, 0.1259], ["Mo", 0.553, 0.4001, 0.0614], ["S", 0.2203, 0.0682, 0.994], ["S", 0.2195, 0.067, 0.1261], ["Mo", 0.7204, 0.7337, 0.0601], ["S", 0.389, 0.4011, 0.9947], ["S", 0.3854, 0.4001, 0.1268], ["Mo", 0.8874, 0.0666, 0.0592], ["S", 0.5537, 0.733, 0.9937], ["S", 0.5536, 0.7343, 0.1261], ["Mo", 0.72, 0.2325, 0.0606], ["S", 0.3849, 0.8984, 0.9937], ["S", 0.3845, 0.8975, 0.125], ["Mo", 0.8857, 0.5656, 0.0611], ["S", 0.5537, 0.2348, 0.9953], ["S", 0.5524, 0.2318, 0.1267], ["Mo", 0.0536, 0.9, 0.0598], ["S", 0.719, 0.5651, 0.9951], ["S", 0.7199, 0.5677, 0.1271], ["Mo", 0.053, 0.3996, 0.0598], ["S", 0.7199, 0.067, 0.9934], ["S", 0.7221, 0.0653, 0.1252], ["O", 0.9559, 0.4692, 0.4106], ["Hf", 0.5329, 0.2099, 0.6254], ["O", 0.8354, 0.9925, 0.4011], ["Zr", 0.51, 0.2335, 0.4585], ["O", 0.3397, 0.1312, 0.4129], ["O", 0.2135, 0.4686, 0.787], ["O", 0.6993, 0.4106, 0.6193], ["O", 0.0149, 0.7058, 0.8019], ["O", 0.6003, 0.6667, 0.6365], ["Zr", 0.7634, 0.8353, 0.4548], ["O", 0.7851, 0.0278, 0.6534], ["O", 0.0247, 0.7705, 0.5663], ["O", 0.5873, 0.0769, 0.4402], ["O", 0.9444, 0.6051, 0.6499], ["O", 0.2732, 0.2756, 0.7643], ["O", 0.2516, 0.7042, 0.8336], ["O", 0.6929, 0.3646, 0.4213], ["O", 0.4149, 0.0361, 0.6874], ["Zr", 0.302, 0.0909, 0.3242], ["O", 0.0441, 0.4225, 0.7075], ["Hf", 0.9304, 0.1778, 0.5476], ["O", 0.8902, 0.252, 0.4781], ["Zr", 0.8632, 0.5867, 0.4412], ["Hf", 0.0992, 0.4097, 0.4467], ["Hf", 0.8774, 0.3967, 0.6627], ["O", 0.2928, 0.9146, 0.5828], ["Hf", 0.2761, 0.8281, 0.6606], ["O", 0.9241, 0.805, 0.4344], ["Zr", 0.3883, 0.4304, 0.8211], ["Zr", 0.4523, 0.8855, 0.4042], ["O", 0.697, 0.8864, 0.7387], ["Hf", 0.9514, 0.7156, 0.7229], ["Zr", 0.9872, 0.099, 0.3414], ["O", 0.2969, 0.4867, 0.4179], ["Hf", 0.6529, 0.3762, 0.7572], ["O", 0.7612, 0.7462, 0.5388], ["O", 0.1778, 0.0265, 0.5069], ["O", 0.7438, 0.9941, 0.5259], ["O", 0.5562, 0.0389, 0.2223], ["O", 0.4081, 0.5331, 0.5428], ["Hf", 0.7339, 0.8631, 0.5966], ["O", 0.1265, 0.2751, 0.5095], ["Zr", 0.6054, 0.0096, 0.7033], ["O", 0.9707, 0.0241, 0.5771], ["O", 0.4717, 0.9197, 0.7788], ["O", 0.6937, 0.2489, 0.8155], ["O", 0.4945, 0.2364, 0.3112], ["O", 0.3646, 0.8478, 0.4883], ["Zr", 0.5404, 0.9813, 0.5352], ["Hf", 0.0566, 0.5343, 0.7909], ["O", 0.0939, 0.9949, 0.362], ["O", 0.9897, 0.1826, 0.7559], ["O", 0.2898, 0.9023, 0.377], ["O", 0.2479, 0.0084, 0.7868], ["O", 0.1432, 0.5405, 0.508], ["O", 0.5372, 0.876, 0.3329], ["O", 0.4855, 0.2886, 0.7039], ["O", 0.6945, 0.2338, 0.6986], ["O", 0.4412, 0.3586, 0.4905], ["O", 0.2354, 0.6626, 0.6084], ["Hf", 0.2834, 0.114, 0.7171], ["Zr", 0.061, 0.2468, 0.8386], ["Hf", 0.9169, 0.0066, 0.7098], ["O", 0.1201, 0.1296, 0.6787], ["O", 0.4886, 0.0751, 0.8768], ["O", 0.5066, 0.6414, 0.7984], ["O", 0.8593, 0.0375, 0.2769], ["O", 0.548, 0.7719, 0.4466], ["O", 0.9439, 0.8794, 0.7627], ["Hf", 0.3165, 0.9178, 0.8406], ["O", 0.3877, 0.5569, 0.7037], ["O", 0.871, 0.4813, 0.7474], ["O", 0.5453, 0.3914, 0.8196], ["Zr", 0.4714, 0.5595, 0.4598], ["O", 0.1871, 0.6918, 0.7267], ["Hf", 0.1459, 0.9268, 0.4326], ["O", 0.5317, 0.1718, 0.5367], ["Zr", 0.1778, 0.3497, 0.7063], ["O", 0.1373, 0.899, 0.6772], ["O", 0.8244, 0.7386, 0.8802], ["O", 0.5872, 0.0588, 0.6157], ["Hf", 0.8018, 0.2596, 0.4037], ["O", 0.9997, 0.2708, 0.3764], ["O", 0.1658, 0.8953, 0.8902], ["Hf", 0.6169, 0.6829, 0.7221], ["O", 0.2471, 0.3425, 0.8789], ["O", 0.4499, 0.8049, 0.6815], ["Hf", 0.3925, 0.6196, 0.6179], ["O", 0.328, 0.181, 0.6051], ["Zr", 0.3696, 0.7072, 0.7674], ["O", 0.0871, 0.7269, 0.457], ["O", 0.8301, 0.533, 0.5188], ["O", 0.2477, 0.3934, 0.623], ["O", 0.7257, 0.5896, 0.7353], ["O", 0.723, 0.189, 0.3279], ["Hf", 0.1273, 0.9752, 0.5879], ["O", 0.6699, 0.6155, 0.4334], ["Hf", 0.2967, 0.317, 0.5534], ["O", 0.8582, 0.8116, 0.6567], ["O", 0.5275, 0.8091, 0.5754], ["O", 0.9994, 0.0542, 0.8609], ["Hf", 0.0022, 0.8751, 0.8472], ["O", 0.9641, 0.3642, 0.8418], ["Hf", 0.1796, 0.7261, 0.531], ["Hf", 0.8205, 0.6242, 0.5883], ["O", 0.2845, 0.9688, 0.2587], ["O", 0.1993, 0.2048, 0.3001], ["Zr", 0.6707, 0.0232, 0.2822], ["O", 0.921, 0.3028, 0.6024], ["H", 0.2426, 0.2882, 0.2772], ["H", 0.5906, 0.2582, 0.3069], ["H", 0.4615, 0.0222, 0.23], ["H", 0.2382, 0.8683, 0.2562], ["H", 0.6198, 0.183, 0.8436], ["H", 0.7783, 0.6392, 0.8859], ["H", 0.7919, 0.2837, 0.8294], ["H", 0.4825, 0.1253, 0.9092]]}, "definitions": "The barrier for holes is the channel's valence edge less the insulator's, and that for electrons is the insulator's conduction edge less the channel's. By our own rule, the glass's valence edge passes over one filled level for every 20 anions, which in oxides usually puts it 0.2 to 0.7 eV under the highest, and with nitrogen can put it further. Its conduction edge passes over up to as many empty levels that are spread over fewer than ten atoms.", "run_times": ["r²SCAN and HSE06 on the channel in our DFT code, 2 runs (3 to 12 atoms): 8 to 30 s each on 16 vCPUs (AMD EPYC, Intel Xeon).", "melt, quench and vibrations of the glass with PET-MAD, 6 runs (99 atoms): 1,323 to 3,395 s each on 4 vCPUs (AMD EPYC, Intel Xeon).", "r²SCAN relaxation of the glass in our DFT code, 6 runs (99 atoms): 97 to 280 s each on 16 vCPUs (AMD EPYC, Intel Xeon).", "levels of the glass in our DFT code, once with HSE06 and twice with dielectric-dependent PBE0, 6 runs (99 atoms): 339 to 911 s each on 16 vCPUs (AMD EPYC, Intel Xeon).", "melt and quench of the film with PET-MAD, 16 runs (117 atoms): 685 to 2,008 s each on 4 vCPUs (AMD EPYC, Intel Xeon).", "relaxation of the sheet on the film with PET-MAD and D3, 16 runs (153 atoms): 316 to 652 s each on 4 vCPUs (AMD EPYC, Intel Xeon).", "r²SCAN+rVV10 relaxation of the stack in our DFT code, 16 runs (153 atoms): 73 to 204 s each on 16 vCPUs (AMD EPYC, Intel Xeon)."]}